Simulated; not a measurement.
{"material": "amorphous Ti₅₀Hf₃₃Al₁₇ oxide", "nominal_atomic_percent": {"Al": 5.83, "Hf": 11.32, "O": 65.69, "Ti": 17.15}, "how_its_cells_were_made": "The learned potential PET-MAD-S 1.6 cooled 6 melts of about 100 atoms (starting temperature 3800 to 4400 K) at 84 to 97 K/ps, with its pressure corrected to DFT's, to 45% of their starting temperature, and then to 300 K in a few ps. VASP, in r²SCAN+rVV10 without spin, then relaxed each glass's atoms and volume at 0 K. Springs kept the hot anions from pairing. So fast a quench leaves more disorder than a real glass has, and the composition may really crystallise or unmix.", "cell": "Number 2 of 6. One cell's values scatter about the glass's.", "atoms_in_the_cell": {"Al": 6, "Hf": 11, "O": 65, "Ti": 17}, "structure": {"method": "A learned potential's quench, last relaxed in r²SCAN+rVV10 by our DFT code.", "cubic_cell_side_angstrom": 10.366, "positions_angstrom": {"Al": [[0.45, 7.62, 4.32], [9.82, 0.25, 4.37], [4.66, 0.51, 5.97], [9.11, 4.42, 7.88], [3.5, 2.12, 9.76], [8.49, 5.22, 0.03]], "Hf": [[8.06, 0.87, 6.56], [7.99, 7.85, 8.61], [2.89, 5.7, 9.1], [7.45, 8.06, 5.46], [0.69, 0.41, 8.03], [8.71, 2.56, 2.62], [2.21, 2.75, 3.04], [3.65, 9.17, 1.53], [5.13, 2.19, 1.87], [10.27, 3.18, 5.49], [0.39, 0.46, 1.12]], "O": [[8.89, 1.87, 4.68], [6.99, 9.14, 9.88], [7.42, 9.67, 2.14], [1.3, 5.71, 0.18], [4.42, 2.7, 8.32], [5.93, 5.38, 2.56], [10.04, 0.29, 6.2], [0.38, 1.7, 9.81], [4.95, 0.16, 2.42], [6.99, 6.37, 10.26], [8.32, 1.81, 0.64], [9.9, 4.11, 9.62], [0.77, 9.32, 4.22], [5.57, 3.69, 0.5], [1.3, 6.71, 8.35], [4.1, 2.7, 3.43], [2.09, 7.9, 0.79], [6.83, 1.89, 2.89], [7.56, 9.31, 7.14], [1.87, 4.44, 2.0], [8.27, 4.43, 1.61], [2.6, 1.17, 8.58], [3.46, 5.53, 3.52], [0.76, 6.71, 2.91], [3.12, 4.74, 6.97], [9.87, 8.32, 8.07], [5.03, 1.21, 10.32], [1.68, 3.99, 4.69], [2.41, 3.7, 9.33], [9.05, 4.25, 4.01], [5.91, 8.61, 4.26], [3.78, 7.31, 8.02], [4.79, 10.07, 7.57], [8.81, 2.87, 7.08], [3.0, 2.38, 1.06], [6.09, 4.36, 6.8], [3.73, 9.96, 4.75], [5.6, 7.73, 1.7], [8.29, 7.08, 2.51], [1.01, 2.34, 7.08], [0.35, 2.62, 1.8], [7.71, 4.02, 9.13], [6.84, 6.25, 4.63], [2.11, 9.69, 6.81], [6.25, 0.87, 5.41], [1.1, 1.54, 4.36], [4.27, 9.24, 9.9], [8.19, 9.79, 4.64], [9.4, 7.39, 5.36], [5.01, 5.22, 8.86], [6.78, 1.58, 8.33], [1.61, 9.3, 9.2], [9.26, 6.85, 10.19], [2.15, 0.08, 1.91], [0.05, 4.85, 6.71], [3.39, 1.73, 5.97], [9.05, 0.61, 8.47], [6.51, 7.18, 7.22], [3.79, 5.98, 0.58], [1.49, 6.86, 5.57], [3.46, 7.77, 2.93], [9.56, 0.61, 2.65], [8.7, 6.11, 7.76], [4.37, 6.51, 5.47], [9.97, 9.15, 0.45]], "Ti": [[2.23, 6.32, 1.99], [5.18, 6.01, 7.08], [7.84, 5.51, 3.24], [0.03, 6.77, 7.01], [8.82, 2.18, 9.41], [5.52, 5.5, 0.68], [1.11, 3.77, 0.37], [2.69, 5.5, 5.24], [0.55, 7.78, 10.02], [2.09, 0.02, 5.12], [7.32, 8.14, 1.29], [6.0, 3.57, 8.38], [2.77, 2.78, 7.28], [6.48, 10.32, 3.57], [3.27, 9.05, 8.34], [4.99, 6.77, 3.6], [5.83, 0.07, 9.15]]}}, "density": {"method": "The volume that VASP's r²SCAN+rVV10 gave after the learned potential's quench.", "known_error": "It was 4% from the measured density (root mean square) in 45 oxide glasses and dense films.", "g_per_cm3": 5.93}, "thermal_conductivity": {"method": "Calculated by the harmonic theory of Allen and Feldman, in r²SCAN+rVV10 without spin, by our plane-wave PAW DFT code. That relaxed the cell's atoms again at its volume, to 0.003 eV/Å, and found its force constants by perturbation theory, at 500 eV and Γ. They were interpolated to 4×4×4 wavevectors, with the long-ranged forces of the Born charges. A mode's diffusivity sums its couplings to the others by the heat flux, and we gave that sum's delta function a Gaussian's standard deviation of 1.3 meV, which is four spacings of the lower half of the modes. The modes have Bose–Einstein statistics, and the structure is frozen at every temperature. Anharmonicity, the long free paths of sound waves, any electrons' heat and a film's interfaces are left out.", "known_error": "It usually reads low, and it failed its check on films. For about 55 bulk oxide glasses at room temperature, it gave a median 0.8 of the measured value, and 0.65 to 1.1 for eight in ten. About a quarter of those were measured as diffusivities, which we multiplied by our own heat capacities. For 19 oxide and nitride films the median was 0.8 too, but that range was 0.5 to 1.6, and it predicted the changes between one laboratory's films no better than assuming none. In–Zn and In–Ga–Zn oxides read 0.45 to 0.75, and no oxide of Hf or Zr could be checked. Other temperatures are nearly unchecked, and the cold values can be much lower still, as Si₃N₄'s was at 100 K.", "at_300_k_w_per_m_k": 1.03, "along_x_y_and_z_at_300_k_w_per_m_k": [1.07, 1.02, 1.0], "by_temperature_w_per_m_k": {"100 K": 0.43, "150 K": 0.648, "200 K": 0.817, "250 K": 0.941, "300 K": 1.03, "400 K": 1.15, "500 K": 1.21, "600 K": 1.25}}, "dielectric_response": {"method": "Perturbation theory in r²SCAN+rVV10 by our DFT code, on a shifted 2×2×2 mesh, with the ions' part from the harmonic modes at Γ. One soft mode can dominate that part in a cell.", "known_error": "These weren't themselves checked against measurements. In 356 oxide cells both constants were a median 2% above those of a method in VASP, whose static constant erred by about 25% against measured oxides. That one was 1.6 to 1.8 times too high for five of nine films with much La or Zr, and only 0.4 to 0.6 of the four highest measured constants, those of Nb₂O₅, SrTa₂O₆, LaLuO₃ and a bismuth borate.", "electronic_dielectric_constant": 4.82, "static_dielectric_constant": 23.9, "mean_born_charges_e": {"Al": 3.1, "Hf": 5.19, "O": -2.44, "Ti": 4.87}}, "run_times": ["r²SCAN+rVV10 relaxation, perturbation theory with a field and Allen–Feldman sums in our DFT code (99 atoms): 537 s on 16 vCPUs (AMD EPYC)."]}